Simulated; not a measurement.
{"formula": "Cu(NO3)2", "space_group": "Pmn2_1", "property": "Raman spectrum", "method": {"name": "harmonic modes at Γ, from force constants by displacements in r²SCAN, and Born charges and Raman tensors by perturbation theory in PBEsol, with Placzek's formula for a powder's areas at 532 nm and 300 K, off resonance", "program": "The DFT code, with our own scripts for the modes, their symmetries and their areas", "known_error": "In our tests on 11 magnets with a gap, ten of them with a U, half of 62 measured Raman lines were met within 1.2%, and nine in ten within 3.8%."}, "notes": ["Strongest means of largest area. Widths aren't calculated, and a narrow line may stand taller.", "At third order the DFT code takes a magnet only in a GGA without a U, whose gap is usually far too narrow, and the response may then be several times too large. So the lines' areas, the permittivity and any longitudinal frequency are unsettled, and nothing that rests on them counts as a value.", "Only a few kinds of bond are examined in naming a mode's motion, so it may also stretch others.", "Scattering by magnons is left out.", "The remaining notes are on the crystal's structure and ground state.", "r²SCAN can choose the wrong magnetic order, or give one to a crystal that really has none."], "caution": "Some of these results are doubtful; see the notes after them.", "values": {"lines_allowed_by_symmetry": 105, "strongest_line_cm-1": null, "strongest_line_percent_of_area": null, "strongest_line_efficiency_1e-9_per_cm_per_sr": null, "total_efficiency_1e-9_per_cm_per_sr": null, "lines": [{"frequency_cm-1": 37, "symmetry": "B1", "area_percent_of_strongest": null, "kinetic_energy_and_motion": "O 46%, Cu 44%"}, {"frequency_cm-1": 41, "symmetry": "A2", "area_percent_of_strongest": null, "kinetic_energy_and_motion": "O 50%, Cu 40%"}, {"frequency_cm-1": 51, "symmetry": "B2", "area_percent_of_strongest": null, "kinetic_energy_and_motion": "O 93%; turns NO₃ groups"}, {"frequency_cm-1": 54, "symmetry": "A1", "area_percent_of_strongest": null, "kinetic_energy_and_motion": "O 62%, Cu 25%"}, {"frequency_cm-1": 58, "symmetry": "A2", "area_percent_of_strongest": null, "kinetic_energy_and_motion": "O 48%, Cu 43%"}, {"frequency_cm-1": 60, "symmetry": "B2", "area_percent_of_strongest": null, "kinetic_energy_and_motion": "O 76%; shifts NO₃ groups"}, {"frequency_cm-1": 61, "symmetry": "A1", "area_percent_of_strongest": null, "kinetic_energy_and_motion": "O 81%"}, {"frequency_cm-1": 73, "symmetry": "A1", "area_percent_of_strongest": null, "kinetic_energy_and_motion": "O 89%; turns NO₃ groups"}, {"frequency_cm-1": 80, "symmetry": "A2", "area_percent_of_strongest": null, "kinetic_energy_and_motion": "Cu 62%, O 34%"}, {"frequency_cm-1": 91, "symmetry": "A1", "area_percent_of_strongest": null, "kinetic_energy_and_motion": "O 84%"}, {"frequency_cm-1": 98, "symmetry": "B2", "area_percent_of_strongest": null, "kinetic_energy_and_motion": "O 87%; turns NO₃ groups"}, {"frequency_cm-1": 100, "symmetry": "B2", "area_percent_of_strongest": null, "kinetic_energy_and_motion": "O 71%, Cu 16%; shifts NO₃ groups"}, {"frequency_cm-1": 104, "symmetry": "B1", "area_percent_of_strongest": null, "kinetic_energy_and_motion": "O 55%, Cu 42%"}, {"frequency_cm-1": 112, "symmetry": "A2", "area_percent_of_strongest": null, "kinetic_energy_and_motion": "O 84%; shifts NO₃ groups"}, {"frequency_cm-1": 116, "symmetry": "A1", "area_percent_of_strongest": null, "kinetic_energy_and_motion": "O 79%, N 21%; shifts NO₃ groups"}, {"frequency_cm-1": 118, "symmetry": "B1", "area_percent_of_strongest": null, "kinetic_energy_and_motion": "O 82%; turns NO₃ groups"}, {"frequency_cm-1": 121, "symmetry": "A2", "area_percent_of_strongest": null, "kinetic_energy_and_motion": "O 79%; turns NO₃ groups"}, {"frequency_cm-1": 129, "symmetry": "B2", "area_percent_of_strongest": null, "kinetic_energy_and_motion": "O 75%, N 18%; shifts NO₃ groups"}, {"frequency_cm-1": 134, "symmetry": "B2", "area_percent_of_strongest": null, "kinetic_energy_and_motion": "O 79%, N 17%; shifts NO₃ groups"}, {"frequency_cm-1": 138, "symmetry": "B1", "area_percent_of_strongest": null, "kinetic_energy_and_motion": "O 89%; turns NO₃ groups"}, {"frequency_cm-1": 139, "symmetry": "A1", "area_percent_of_strongest": null, "kinetic_energy_and_motion": "O 62%, Cu 27%"}, {"frequency_cm-1": 143, "symmetry": "A1", "area_percent_of_strongest": null, "kinetic_energy_and_motion": "O 58%, Cu 30%"}, {"frequency_cm-1": 146, "symmetry": "B2", "area_percent_of_strongest": null, "kinetic_energy_and_motion": "O 71%, N 18%; shifts NO₃ groups"}, {"frequency_cm-1": 148, "symmetry": "A2", "area_percent_of_strongest": null, "kinetic_energy_and_motion": "O 71%, Cu 15%; shifts NO₃ groups"}, {"frequency_cm-1": 152, "symmetry": "A1", "area_percent_of_strongest": null, "kinetic_energy_and_motion": "O 73%; shifts NO₃ groups"}, {"frequency_cm-1": 152, "symmetry": "B1", "area_percent_of_strongest": null, "kinetic_energy_and_motion": "O 70%, Cu 22%"}, {"frequency_cm-1": 154, "symmetry": "A2", "area_percent_of_strongest": null, "kinetic_energy_and_motion": "O 89%"}, {"frequency_cm-1": 159, "symmetry": "B2", "area_percent_of_strongest": null, "kinetic_energy_and_motion": "Cu 52%, O 39%"}, {"frequency_cm-1": 164, "symmetry": "B1", "area_percent_of_strongest": null, "kinetic_energy_and_motion": "O 63%, Cu 29%"}, {"frequency_cm-1": 182, "symmetry": "B2", "area_percent_of_strongest": null, "kinetic_energy_and_motion": "O 67%, Cu 25%"}, {"frequency_cm-1": 188, "symmetry": "A1", "area_percent_of_strongest": null, "kinetic_energy_and_motion": "O 71%, N 17%; shifts NO₃ groups"}, {"frequency_cm-1": 192, "symmetry": "B1", "area_percent_of_strongest": null, "kinetic_energy_and_motion": "O 80%; shifts NO₃ groups"}, {"frequency_cm-1": 195, "symmetry": "A2", "area_percent_of_strongest": null, "kinetic_energy_and_motion": "O 77%, Cu 16%"}, {"frequency_cm-1": 200, "symmetry": "B2", "area_percent_of_strongest": null, "kinetic_energy_and_motion": "O 90%; turns NO₃ groups"}, {"frequency_cm-1": 203, "symmetry": "B1", "area_percent_of_strongest": null, "kinetic_energy_and_motion": "O 78%, Cu 18%; turns NO₃ groups"}, {"frequency_cm-1": 207, "symmetry": "A1", "area_percent_of_strongest": null, "kinetic_energy_and_motion": "O 87%; turns NO₃ groups"}, {"frequency_cm-1": 212, "symmetry": "A1", "area_percent_of_strongest": null, "kinetic_energy_and_motion": "O 87%; turns NO₃ groups"}, {"frequency_cm-1": 220, "symmetry": "B1", "area_percent_of_strongest": null, "kinetic_energy_and_motion": "O 80%, N 15%; shifts NO₃ groups"}, {"frequency_cm-1": 220, "symmetry": "A2", "area_percent_of_strongest": null, "kinetic_energy_and_motion": "O 86%; turns NO₃ groups"}, {"frequency_cm-1": 221, "symmetry": "B2", "area_percent_of_strongest": null, "kinetic_energy_and_motion": "O 83%; turns NO₃ groups"}, {"frequency_cm-1": 224, "symmetry": "A2", "area_percent_of_strongest": null, "kinetic_energy_and_motion": "O 91%; turns NO₃ groups"}, {"frequency_cm-1": 234, "symmetry": "B1", "area_percent_of_strongest": null, "kinetic_energy_and_motion": "O 95%; turns NO₃ groups"}, {"frequency_cm-1": 236, "symmetry": "A2", "area_percent_of_strongest": null, "kinetic_energy_and_motion": "O 94%; turns NO₃ groups"}, {"frequency_cm-1": 245, "symmetry": "B1", "area_percent_of_strongest": null, "kinetic_energy_and_motion": "O 89%; turns NO₃ groups"}, {"frequency_cm-1": 247, "symmetry": "B2", "area_percent_of_strongest": null, "kinetic_energy_and_motion": "O 80%, N 19%; shifts NO₃ groups"}, {"frequency_cm-1": 275, "symmetry": "A1", "area_percent_of_strongest": null, "kinetic_energy_and_motion": "Cu 65%, O 31%"}, {"frequency_cm-1": 280, "symmetry": "A2", "area_percent_of_strongest": null, "kinetic_energy_and_motion": "O 67%, Cu 28%; stretches Cu–O"}, {"frequency_cm-1": 286, "symmetry": "B2", "area_percent_of_strongest": null, "kinetic_energy_and_motion": "Cu 78%, O 16%"}, {"frequency_cm-1": 286, "symmetry": "A1", "area_percent_of_strongest": null, "kinetic_energy_and_motion": "Cu 49%, O 44%; stretches Cu–O"}, {"frequency_cm-1": 301, "symmetry": "A2", "area_percent_of_strongest": null, "kinetic_energy_and_motion": "O 65%, Cu 27%; stretches Cu–O"}, {"frequency_cm-1": 314, "symmetry": "A1", "area_percent_of_strongest": null, "kinetic_energy_and_motion": "O 79%, Cu 16%; turns NO₃ groups"}, {"frequency_cm-1": 353, "symmetry": "B1", "area_percent_of_strongest": null, "kinetic_energy_and_motion": "O 87%; stretches Cu–O"}, {"frequency_cm-1": 356, "symmetry": "B1", "area_percent_of_strongest": null, "kinetic_energy_and_motion": "O 61%, Cu 35%; stretches Cu–O"}, {"frequency_cm-1": 358, "symmetry": "B2", "area_percent_of_strongest": null, "kinetic_energy_and_motion": "O 58%, Cu 38%; stretches Cu–O"}, {"frequency_cm-1": 363, "symmetry": "A2", "area_percent_of_strongest": null, "kinetic_energy_and_motion": "O 91%; turns NO₃ groups"}, {"frequency_cm-1": 416, "symmetry": "A2", "area_percent_of_strongest": null, "kinetic_energy_and_motion": "O 63%, Cu 32%; stretches Cu–O"}, {"frequency_cm-1": 418, "symmetry": "B1", "area_percent_of_strongest": null, "kinetic_energy_and_motion": "O 64%, Cu 32%; stretches Cu–O"}, {"frequency_cm-1": 723, "symmetry": "A2", "area_percent_of_strongest": null, "kinetic_energy_and_motion": "O 94%; bends NO₃ groups"}, {"frequency_cm-1": 723, "symmetry": "B1", "area_percent_of_strongest": null, "kinetic_energy_and_motion": "O 94%; bends NO₃ groups"}, {"frequency_cm-1": 731, "symmetry": "A2", "area_percent_of_strongest": null, "kinetic_energy_and_motion": "O 94%; bends NO₃ groups"}, {"frequency_cm-1": 732, "symmetry": "B1", "area_percent_of_strongest": null, "kinetic_energy_and_motion": "O 94%; bends NO₃ groups"}, {"frequency_cm-1": 746, "symmetry": "B2", "area_percent_of_strongest": null, "kinetic_energy_and_motion": "O 94%; bends NO₃ groups"}, {"frequency_cm-1": 747, "symmetry": "A1", "area_percent_of_strongest": null, "kinetic_energy_and_motion": "O 94%; bends NO₃ groups"}, {"frequency_cm-1": 748, "symmetry": "B1", "area_percent_of_strongest": null, "kinetic_energy_and_motion": "O 94%; bends NO₃ groups"}, {"frequency_cm-1": 749, "symmetry": "A2", "area_percent_of_strongest": null, "kinetic_energy_and_motion": "O 94%; bends NO₃ groups"}, {"frequency_cm-1": 762, "symmetry": "A1", "area_percent_of_strongest": null, "kinetic_energy_and_motion": "O 90%; bends NO₃ groups"}, {"frequency_cm-1": 764, "symmetry": "A2", "area_percent_of_strongest": null, "kinetic_energy_and_motion": "O 91%; bends NO₃ groups"}, {"frequency_cm-1": 764, "symmetry": "B2", "area_percent_of_strongest": null, "kinetic_energy_and_motion": "O 92%; bends NO₃ groups"}, {"frequency_cm-1": 769, "symmetry": "B1", "area_percent_of_strongest": null, "kinetic_energy_and_motion": "O 92%; bends NO₃ groups"}, {"frequency_cm-1": 771, "symmetry": "A1", "area_percent_of_strongest": null, "kinetic_energy_and_motion": "O 81%, N 19%; bends NO₃ groups"}, {"frequency_cm-1": 776, "symmetry": "B2", "area_percent_of_strongest": null, "kinetic_energy_and_motion": "O 82%, N 17%; bends NO₃ groups"}, {"frequency_cm-1": 781, "symmetry": "B2", "area_percent_of_strongest": null, "kinetic_energy_and_motion": "N 52%, O 48%; bends NO₃ groups"}, {"frequency_cm-1": 782, "symmetry": "A1", "area_percent_of_strongest": null, "kinetic_energy_and_motion": "N 52%, O 47%; bends NO₃ groups"}, {"frequency_cm-1": 787, "symmetry": "B2", "area_percent_of_strongest": null, "kinetic_energy_and_motion": "N 66%, O 34%; bends NO₃ groups"}, {"frequency_cm-1": 789, "symmetry": "A1", "area_percent_of_strongest": null, "kinetic_energy_and_motion": "N 60%, O 40%; bends NO₃ groups"}, {"frequency_cm-1": 789, "symmetry": "B1", "area_percent_of_strongest": null, "kinetic_energy_and_motion": "N 74%, O 26%; bends NO₃ groups"}, {"frequency_cm-1": 790, "symmetry": "A2", "area_percent_of_strongest": null, "kinetic_energy_and_motion": "N 73%, O 27%; bends NO₃ groups"}, {"frequency_cm-1": 793, "symmetry": "A1", "area_percent_of_strongest": null, "kinetic_energy_and_motion": "N 70%, O 30%; bends NO₃ groups"}, {"frequency_cm-1": 793, "symmetry": "B2", "area_percent_of_strongest": null, "kinetic_energy_and_motion": "N 68%, O 31%; bends NO₃ groups"}, {"frequency_cm-1": 794, "symmetry": "A1", "area_percent_of_strongest": null, "kinetic_energy_and_motion": "O 62%, N 37%; bends NO₃ groups"}, {"frequency_cm-1": 796, "symmetry": "B2", "area_percent_of_strongest": null, "kinetic_energy_and_motion": "O 63%, N 36%; bends NO₃ groups"}, {"frequency_cm-1": 1062, "symmetry": "B2", "area_percent_of_strongest": null, "kinetic_energy_and_motion": "O 97%; stretches N–O symmetrically"}, {"frequency_cm-1": 1063, "symmetry": "A1", "area_percent_of_strongest": null, "kinetic_energy_and_motion": "O 97%; stretches N–O symmetrically"}, {"frequency_cm-1": 1065, "symmetry": "A1", "area_percent_of_strongest": null, "kinetic_energy_and_motion": "O 97%; stretches N–O symmetrically"}, {"frequency_cm-1": 1065, "symmetry": "B2", "area_percent_of_strongest": null, "kinetic_energy_and_motion": "O 97%; stretches N–O symmetrically"}, {"frequency_cm-1": 1068, "symmetry": "B1", "area_percent_of_strongest": null, "kinetic_energy_and_motion": "O 98%; stretches N–O symmetrically"}, {"frequency_cm-1": 1069, "symmetry": "B2", "area_percent_of_strongest": null, "kinetic_energy_and_motion": "O 98%; stretches N–O symmetrically"}, {"frequency_cm-1": 1071, "symmetry": "A2", "area_percent_of_strongest": null, "kinetic_energy_and_motion": "O 97%; stretches N–O symmetrically"}, {"frequency_cm-1": 1072, "symmetry": "A1", "area_percent_of_strongest": null, "kinetic_energy_and_motion": "O 97%; stretches N–O symmetrically"}, {"frequency_cm-1": 1264, "symmetry": "B1", "area_percent_of_strongest": null, "kinetic_energy_and_motion": "N 74%, O 26%; stretches N–O antisymmetrically"}, {"frequency_cm-1": 1264, "symmetry": "A2", "area_percent_of_strongest": null, "kinetic_energy_and_motion": "N 75%, O 25%; stretches N–O antisymmetrically"}, {"frequency_cm-1": 1282, "symmetry": "B1", "area_percent_of_strongest": null, "kinetic_energy_and_motion": "N 75%, O 25%; stretches N–O antisymmetrically"}, {"frequency_cm-1": 1303, "symmetry": "A2", "area_percent_of_strongest": null, "kinetic_energy_and_motion": "N 72%, O 28%; stretches N–O antisymmetrically"}, {"frequency_cm-1": 1304, "symmetry": "A1", "area_percent_of_strongest": null, "kinetic_energy_and_motion": "N 72%, O 28%; stretches N–O antisymmetrically"}, {"frequency_cm-1": 1340, "symmetry": "B2", "area_percent_of_strongest": null, "kinetic_energy_and_motion": "N 71%, O 29%; stretches N–O antisymmetrically"}, {"frequency_cm-1": 1353, "symmetry": "B1", "area_percent_of_strongest": null, "kinetic_energy_and_motion": "N 72%, O 28%; stretches N–O antisymmetrically"}, {"frequency_cm-1": 1366, "symmetry": "A2", "area_percent_of_strongest": null, "kinetic_energy_and_motion": "N 73%, O 27%; stretches N–O antisymmetrically"}, {"frequency_cm-1": 1456, "symmetry": "A2", "area_percent_of_strongest": null, "kinetic_energy_and_motion": "N 69%, O 31%; stretches N–O antisymmetrically"}, {"frequency_cm-1": 1457, "symmetry": "A1", "area_percent_of_strongest": null, "kinetic_energy_and_motion": "N 69%, O 31%; stretches N–O antisymmetrically"}, {"frequency_cm-1": 1484, "symmetry": "B1", "area_percent_of_strongest": null, "kinetic_energy_and_motion": "N 69%, O 31%; stretches N–O antisymmetrically"}, {"frequency_cm-1": 1486, "symmetry": "B2", "area_percent_of_strongest": null, "kinetic_energy_and_motion": "N 68%, O 32%; stretches N–O antisymmetrically"}, {"frequency_cm-1": 1498, "symmetry": "A1", "area_percent_of_strongest": null, "kinetic_energy_and_motion": "N 66%, O 34%; stretches N–O antisymmetrically"}, {"frequency_cm-1": 1506, "symmetry": "B2", "area_percent_of_strongest": null, "kinetic_energy_and_motion": "N 66%, O 34%; stretches N–O antisymmetrically"}, {"frequency_cm-1": 1526, "symmetry": "A1", "area_percent_of_strongest": null, "kinetic_energy_and_motion": "N 65%, O 35%; stretches N–O antisymmetrically"}, {"frequency_cm-1": 1528, "symmetry": "B2", "area_percent_of_strongest": null, "kinetic_energy_and_motion": "N 65%, O 35%; stretches N–O antisymmetrically"}], "optical_modes_by_where_symmetry_allows_them": {"Raman": "25A2", "Raman and infrared": "28A1 + 24B1 + 28B2"}, "mean_electronic_permittivity_in_PBEsol": null}, "structure": {"cell": {"a": 11.124, "b": 5.077, "c": 8.361}, "sites": [["Cu", "4b", 0.249, 0.2259, 0], ["N", "2a", 0, 0.2296, 0.0412], ["N", "2a", 0, 0.7812, 0.4735], ["N", "4b", 0.2105, 0.23, 0.67], ["O", "2a", 0, 0.0483, 0.9463], ["O", "2a", 0, 0.6658, 0.6002], ["O", "4b", 0.0962, 0.332, 0.0951], ["O", "4b", 0.096, 0.8489, 0.401], ["O", "4b", 0.2015, 0.3799, 0.7896], ["O", "4b", 0.2118, 0.3202, 0.5339], ["O", "4b", 0.2182, 0.9838, 0.6949]], "relaxed_in": "r²SCAN", "starting_structure": "a calculated one from the Materials Project"}, "ground_state": {"method": "r²SCAN", "program": "dft", "energy_above_hull_meV_per_atom": 0, "magnetic_order": "antiferromagnetic"}, "notes_on_the_results": {"notes": ["Its lines under 50 cm⁻¹ aren't counted among the strongest, in the shares or in the efficiencies. They lie close to the laser's own line, and their areas go nearly as the inverse square of an unsure frequency. As calculated, and in percent of the strongest line above 50 cm⁻¹, those areas are under 1 at 37 and under 1 at 41 cm⁻¹.", "By the unsettled areas, the line of largest area above 50 cm⁻¹, at 1063 cm⁻¹ and of symmetry A1, has an efficiency of 6406 × 10⁻⁹ per cm and steradian, and 22% of the area of all the transverse lines above 50 cm⁻¹. Together, they have 29036 × 10⁻⁹ per cm and steradian.", "The line at 771 cm⁻¹ is 88% as strong as the strongest, so a small error could make them change places.", "In the vibration at 1063 cm⁻¹, with the largest move of an atom taken as 0.1 Å, the first-order changes of length include −0.03 to +0.12 Å for N–O (1.21 to 1.27 Å long, and changing most at 1.27) and −0.05 to +0.01 Å for Cu–O (1.95 to 2.00 Å long, and changing most at 1.95).", "For the three strongest lines above 50 cm⁻¹ by the unsettled areas, the sites with at least 15% of the kinetic energy are: O4 (47%) and O3 (20%) in the A1 line at 1063 cm⁻¹; O3 (39%) and O4 (18%) in the A1 line at 771 cm⁻¹; Cu (27%) and O6 (24%) in the A1 line at 139 cm⁻¹. An element's sites are numbered in the structure's order.", "The Raman tensors hadn't quite settled with the k-points and the real-space grids. The DFT code bounds their error by 16% of the largest entry, and a strength goes as their square.", "With a least direct gap of only 0.63 eV in PBEsol, the Raman strengths are rough, and in our test a gap of 1.2 eV gave ZnO the wrong strongest line. They grow fast as a gap narrows, so any error in the gap shows in them, and a laser of 2.33 eV that is near the real gap, or above it, gives other strengths, by resonance.", "Polar modes are given at their transverse frequencies, with only the Raman area that is scattered within about 15 cm⁻¹ of those. Their longitudinal and oblique waves scatter at other frequencies, up to 1545 cm⁻¹, and are left out of the lines, the total and the shares.", "In its harmonic spectrum, by frozen waves, a mode at Γ or on the zone's boundary is too soft, beside the calculation's noise, to be sure of its frequency or that it's real.", "The remaining notes are on the crystal's structure and ground state.", "Without a U, the gap in r²SCAN of a compound with moments on an open d shell can be several times too narrow."]}, "run_times": {"this_property": ["r²SCAN finite-difference Γ-point phonons with their ground state, 2 runs (36 atoms, spin-polarised): 40 min (48 k-points) and 3.3 h (200 k-points) on 16 vCPUs.", "PBEsol single point (36 atoms, 24 k-points, spin-polarised): 23 s on 4 vCPUs (Intel Xeon).", "PBEsol single point, 2 runs (36 atoms, spin-polarised): 33 s (48 k-points) and 52 s (96 k-points) on 16 vCPUs (Intel Xeon).", "PBEsol DFPT Raman tensors and χ⁽²⁾ with their ground state (36 atoms, 30 k-points, 192-point k-mesh for the field's response in a reduced basis, spin-polarised): 88 min on 32 vCPUs (Intel Xeon).", "PBEsol DFPT permittivity and Born charges with their ground state (36 atoms, 48 k-points, further k-points of its own for the field's response, spin-polarised): 8.8 min on 16 vCPUs (Intel Xeon).", "PBEsol single point with band energies, 3 runs (36 atoms, 96 k-points, spin-polarised): from 43 s (bands at 112 k-points) to 72 s (bands at 15 k-points) on 16 vCPUs, summing to 2.9 min.", "Together these used 113 vCPU-hours."]}}